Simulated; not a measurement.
{"formula": "NiCr5O9", "space_group": "P-3", "property": "effective masses", "method": {"name": "r²SCAN+U without spin–orbit coupling or phonons, as the bare bands' conductivity masses, averaged over each edge's carriers at 300 K", "program": "The DFT code and BoltzTraP2 26.3.1"}, "notes": ["A carrier's mass is the harmonic mean over directions.", "The distance to the next band is the least at one k-point, among the states within 0.1 eV of the edge.", "The moments are held in their order, which a real crystal may have lost at 300 K. Another order, even of nearly the same energy, can halve or double a heavy mass.", "Values are capped at 50 mₑ. A heavier mass is only rough, and the interpolation's noise can make it far too light.", "These masses can depend strongly on the U, and with the same U two codes differed by a quarter in one of our tests. Real carriers in such a crystal may hop as small polarons, which are left out.", "Coordinates of k are in the reciprocal axes of the conventional cell.", "The remaining notes are on the crystal's structure and ground state.", "A non-collinear magnetic order, of which none was calculated, may be lower.", "In our tests on oxides, the gap in r²SCAN with a U missed measured ones by 0.5 eV on average, and was about as often too wide as too narrow.", "r²SCAN+U can choose the wrong magnetic order, or give one to a crystal that really has none."], "caution": "Some of these results are doubtful; see the notes after them.", "values": {"electron_mass_mₑ": 3.7, "electron_masses_by_direction_mₑ": {"in the ab plane": 2.4, "along c": "over 50"}, "electron_density_of_states_mass_mₑ": 3.6, "effective_density_of_conduction_states_at_300_K_per_cm3": 1.7e+20, "conduction_bottom_at": "A", "distance_to_the_next_conduction_band_of_its_spin_eV": 2.2, "hole_mass_mₑ": 20, "hole_masses_by_direction_mₑ": {"in the ab plane": 13, "along c": "over 50"}, "hole_density_of_states_mass_mₑ": 22, "effective_density_of_valence_states_at_300_K_per_cm3": 2.7e+21, "valence_top_at": "near k = (0.22, 0.13, 0.35)", "distance_to_the_next_valence_band_of_its_spin_eV": 0.0}, "structure": {"cell": {"a": 4.961, "c": 13.616}, "sites": [["Ni", "2d", "1/3", "2/3", 0.0208], ["Cr", "2c", 0, 0, 0.1489], ["Cr", "2c", 0, 0, 0.3472], ["Cr", "2d", "1/3", "2/3", 0.3185], ["Cr", "2d", "1/3", "2/3", 0.5141], ["Cr", "2d", "1/3", "2/3", 0.822], ["O", "6g", 0.0007, 0.3039, 0.7502], ["O", "6g", 0.0305, 0.6835, 0.9123], ["O", "6g", 0.0274, 0.3612, 0.4164]], "relaxed_in": "r²SCAN+U (U = 2.4 eV on Ni and 1 eV on Cr)", "starting_structure": "a calculated one from the Open Quantum Materials Database"}, "ground_state": {"method": "r²SCAN+U", "program": "dft", "energy_above_hull_meV_per_atom": 20, "magnetic_order": "antiferromagnetic"}, "notes_on_the_results": {"notes": ["Electrons, whose edge lies at A: 2.44 mₑ in the ab plane and 6100 along c, with a harmonic mean of 3.66. Their density-of-states mass, with all bands and valleys, is 3.62 mₑ. At the edge's own wavevector, the next band of its spin lies 2.37 eV higher. Among the states within 0.1 eV of the edge, that vertical distance falls to about 2.20 eV.", "Holes, whose edge lies at a point near k = (0.22, 0.13, 0.35): 13.3 mₑ in the ab plane and 470 along c, with a harmonic mean of 19.6. Their density-of-states mass, with all bands and valleys, is 22.4 mₑ. At the edge's own wavevector, the next band of its spin lies 0.24 eV lower. Among the states within 0.1 eV of the edge, that vertical distance falls to zero.", "The gap of these bands, 0.25 eV, is well under HSE06's, 1.72, but HSE06 can overstate the gaps of such compounds, so either may be the nearer.", "The real crystal may be a metal, without these band edges."], "on_the_method": {"known_error": "We have no test on magnets or on bands as narrow as its electrons' and holes', whose masses depend strongly on the functional and the U, and whose real carriers often hop as small polarons."}}, "run_times": {"this_property": ["r²SCAN+U single point with band energies, 5 runs (30 atoms, 144 k-points, spin-polarised): from 30 s (bands at 1 k-point) to 3.4 min (bands at 320 k-points) on 16 vCPUs (AMD EPYC), summing to 11 min.", "BoltzTraP2, band interpolation and Boltzmann transport (30 atoms, 14 bands, 245 irreducible k-points): 5 s on 4 vCPUs (AMD EPYC).", "Together these used 2.8 vCPU-hours."]}}